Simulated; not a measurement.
{"compound": "Hf(C7H7)(C5H5)", "formula": "C12H12Hf", "g_per_mol": 334.7, "ligands_with_charges_guessed_from_their_bond_lengths": {"C7H7": "C1=CC=C[CH-]C=C1, bound by 7 C in the start", "C5H5": "c1cc[cH-]c1, bound by 5 C in the start"}, "crystal": "This packing is hypothetical. The start is the measured structure of Zr(C7H7)(C5H5) (at 133 K, Tamm et al., 2005, doi:10.1021/om050192c; COD 4061467), with its Zr replaced by Hf. A real crystal of the compound, if there is one, may pack or join in another way, which would probably make it less volatile. As it's used here, it's in Pnma and is made of molecules, with 4 C12H12Hf in a primitive cell.", "method": "Plane-wave PAW DFT in VASP 6.6.1, at 520 eV, without spin–orbit coupling. rev-vdW-DF2 relaxed the crystal, with its cell and in its starting symmetry unless a mode at Γ proved clearly unstable, and the free molecule. r²SCAN-D4, r²SCAN+rVV10 and, in all but the dearest crystals, PBE0-D4 are single points on those structures. The compound is taken to stay this crystal and to evaporate whole: melting, other crystal forms, the loss of a ligand and decomposition weren't calculated, so a value doesn't show that it can be sublimed. Each molecule is in a cube that keeps it over 9 Å from its images, with a dipole correction. The crystal's k-mesh is 2×2×2 for its energies, in a primitive cell of 8.1×10.5×11.0 Å. PBE0's exact exchange is cut off at 7 Å in both phases. No larger or smaller molecule was tried in the vapour. Every method shares rev-vdW-DF2's harmonic vibrations. The crystal has no thermal expansion or disorder, which overstates the entropy of sublimation and the pressure. The gas is ideal, with one conformer and any mirror image. Above its melting point the real pressure is the liquid's, which is lower. The vibrations come from finite differences, of 0.007 Å in the gas and 0.015 Å in the crystal, in a cell of 200 atoms at one k-point, with Phonopy and no dipole–dipole correction. Imaginary modes count as real, and none as under 8 cm⁻¹. By our own approximation, each group that can turn has a weak further spring, so that its entropy tends to a free rotor's and doesn't grow without limit.", "known_errors": ["In a check against measurements, rev-vdW-DF2 met our marks for enthalpies and temperatures, but missed our mark for changes between like compounds. They're mostly halides, carbonyls, cyclopentadienyls and β-diketonates, with no amide or alkoxide. Some vibrations, single points and gases' shapes were redone after its first scores.", "On 69 measured crystals the enthalpy's mean error was 13% in rev-vdW-DF2, 13% in r²SCAN-D4, 19% in r²SCAN+rVV10 and 11% in PBE0-D4, with biases of +8%, +3%, +17% and +3%. Part of that is the measurements', as two of one compound differ by 13% on average, in the 39 that have several. In rev-vdW-DF2 the change between 92 like pairs was off by 14 kJ/mol (81% of its mean size), with the right sign in 40 of the 53 changes of 10 kJ/mol or more.", "On 29, the kelvins at which a measured pressure is reached were off by 8%, 12%, 8% and 12%, in that order of methods, and the pressures by a mean 1.0, 1.6, 1.0 and 1.7 powers of ten. For the 16 metal-organics, hypothetical packings included, log10 of the calculated pressure over the measured one averaged +1.2, +1.9, +0.1 and +2.4, and 9 M(acac)3's entropies of sublimation were 12 to 20% too high, which r²SCAN+rVV10's high enthalpies offset.", "Hypothetical packings were off by 24% in 25 enthalpies and 15% in 6 temperatures, in rev-vdW-DF2. The worst temperature, ZrBr4's, was off by -44%.", "A second DFT program, our DFT code, repeated 44 early crystals' static energies on the same structures. It differed by a mean 1.5% in r²SCAN+rVV10, but was always lower in rev-vdW-DF2: by 4 to 7% for compounds with carbon, and by up to 18% for halides.", "In small crystals, 680 eV (six tested) or finer grids (five) moved the static energies by 0.6% at most. Another 3 Å on the least vacuum and the mesh's least repeat (eleven) moved them by up to 0.3%, or 2% in SbI3. A larger cell for the vibrations moved six crystals' entropies by up to 1.6%, and their lowest optical modes by up to 7%, but in 39 whose first cell had forces of over 0.04 eV/Å it moved the entropy by up to 6%, and in 17 of those a low mode by 10 to 58%. ", "For a random 30 early molecules of over 35 atoms, a longer search of the gas's shapes, from another seed, gained at most 0.6 kJ/mol (0.3% of the static energy). "], "spin": {"net_unpaired_electrons": "0", "about": "No other spin of the crystal's own molecule was calculated."}, "sublimation": [{"change": "Hf(C7H7)(C5H5), crystal → Hf(C7H7)(C5H5), gas", "static_energy_kJ_per_mol": {"rev-vdW-DF2": 108.5, "r²SCAN-D4": 95.7, "r²SCAN+rVV10": 113.8, "PBE0-D4": 92.8, "range": "21.0 kJ/mol, 20% of their mean size"}, "enthalpy_at_298_K_kJ_per_mol": {"rev-vdW-DF2": 102.4, "r²SCAN-D4": 89.6, "r²SCAN+rVV10": 107.7, "PBE0-D4": 86.7, "range": "21.0 kJ/mol, 22% of their mean size"}, "entropy_at_298_K_and_1_bar_J_per_mol_K": 191, "zero_point_change_kJ_per_mol": -3.2}], "vapour_pressure_over_the_crystal": {"°C": [25, 100, 150, 200], "log10_Pa": {"r²SCAN-D4": [2.4, 3.9, 5.0], "r²SCAN+rVV10": [-3.9, -0.1, 1.7, 3.0], "PBE0-D4": [-0.2, 2.8, 4.3, 5.4]}, "K_at_which_it_is_133_Pa_(1_Torr)": {"rev-vdW-DF2": 417, "r²SCAN-D4": 364, "r²SCAN+rVV10": 439, "PBE0-D4": 352, "range": "87 K, 22% of their mean size"}}, "parts_of_the_first_static_energy_kJ_per_mol": {"parting_the_rigid_molecules_in_rev-vdW-DF2": 109.8, "their_relaxing_in_the_gas_in_rev-vdW-DF2": -1.3, "the_D4_term_of_r²SCAN-D4": 52.2, "the_D4_term_of_PBE0-D4": 89.9}, "in_rev-vdW-DF2": {"mean_bonds_Å": {"relaxed_crystal": {"Hf–C": 2.374}, "gas": {"Hf–C": 2.374}}, "crystal": {"density_g_per_cm3": 2.381, "short_contacts_between_molecules_Å": {"C···H": 2.54, "H···H": 2.34, "C···C": 3.57}, "lowest_optical_modes_at_Γ_cm-1": "28 29 30 31 41 44 44 45 46 48 51 54", "space_group": "Pnma", "hall_symbol": "-P 2ac 2n", "cell_Å_and_degrees": [10.95, 10.483, 8.133, 90.0, 90.0, 90.0], "fractional_sites": "Hf 0.1385 0.7500 0.4465; C 0.3483 0.7500 0.4586; C 0.3099 0.6267 0.4019; C 0.2222 0.5961 0.2765; C 0.1515 0.6815 0.1766; C 0.0903 0.7500 0.7412; C 0.0328 0.6398 0.6728; C 0.9404 0.6820 0.5614; H 0.4070 0.7500 0.5672; H 0.3431 0.5456 0.4735; H 0.1990 0.4951 0.2654; H 0.0800 0.6374 0.1022; H 0.1649 0.7500 0.8301; H 0.0559 0.5409 0.7008; H 0.8801 0.6220 0.4878"}, "gas": {"Hf(C7H7)(C5H5)": {"search": "The learned potential OrbMol-v2 relaxed 16 shaken starts, with any groups turned, and no other isomer tried. DFT relaxed the shape that it has in the crystal's start, and the potential's lowest. They ended within 0.3 kJ/mol. One ring was then turned halfway to its next atom and it was relaxed again, which gained under 0.3 kJ/mol, if anything.", "ligand_atoms_at_bonding_distance": "Hf has 12 C", "dipole_D": 2.07, "symmetry_within_0.3_Å": {"symmetry_number": 1}, "structure_Å": "Hf 0.004 0.018 -0.003; C -0.400 -1.755 -1.423; C 0.875 -1.964 -0.800; C -1.644 -1.383 -0.813; C 1.219 -1.854 0.589; C -1.920 -1.121 0.570; C 0.376 -1.502 1.695; C -1.020 -1.173 1.687; C 1.431 1.973 0.463; C 0.102 2.335 0.831; C 1.458 1.770 -0.948; C -0.692 2.357 -0.353; C 0.146 2.007 -1.452; H -0.403 -1.793 -2.514; H 1.710 -2.139 -1.480; H -2.463 -1.174 -1.503; H 2.280 -1.957 0.820; H -2.919 -0.743 0.788; H 0.884 -1.374 2.652; H -1.429 -0.829 2.638; H 2.276 1.869 1.140; H -0.245 2.557 1.838; H 2.327 1.484 -1.536; H -1.752 2.597 -0.407; H -0.162 1.934 -2.493"}}}, "doubts": ["Some of these results are doubtful; see the notes after them."], "notes_on_the_results": {"doubts": ["Free Hf(C7H7)(C5H5) has 1 mode under 15 cm⁻¹ in size. Unless it's only a group's turning, such a mode swings too far in the harmonic model, and each may overstate the pressure two to four times."]}, "run_times": ["r²SCAN single point on a molecule, to choose its spin, in VASP (25 atoms): 98 s on 16 vCPUs (AMD EPYC).", "rev-vdW-DF2 relaxation of a crystal and its cell in VASP (100 atoms): 596 s on 16 vCPUs (AMD EPYC).", "rev-vdW-DF2 force constants of a crystal by finite differences in VASP, 2 runs (200 atoms): 4,112 to 6,183 s each on 16 vCPUs (AMD EPYC, Intel Xeon).", "phonons and free energies from the force constants, in Phonopy (100 atoms): 5 s on 4 vCPUs (AMD EPYC).", "single points on a crystal, up to r²SCAN+rVV10, in VASP (100 atoms): 185 s on 16 vCPUs (Intel Xeon).", "single points on a crystal, up to PBE0, in VASP (100 atoms): 1,090 s on 16 vCPUs (AMD EPYC).", "rev-vdW-DF2 single point on a molecule in its crystal's shape, in VASP (25 atoms): 79 s on 16 vCPUs (Intel Xeon).", "a search of a molecule's shapes, with the learned potential OrbMol-v2 (25 atoms): 29 s on 8 vCPUs (Intel Xeon).", "rev-vdW-DF2 relaxation of a molecule in VASP, 3 runs (25 atoms): 218 to 842 s each on 16 vCPUs (AMD EPYC).", "rev-vdW-DF2 force constants of a molecule by finite differences in VASP, 2 runs (25 atoms): 1,412 to 2,087 s each on 16 vCPUs (AMD EPYC, Intel Xeon).", "single points on a molecule, up to r²SCAN+rVV10, in VASP (25 atoms): 249 s on 16 vCPUs (AMD EPYC).", "single points on a molecule, up to PBE0, in VASP (25 atoms): 109 s on 16 vCPUs (AMD EPYC)."]}